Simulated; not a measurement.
{"formula": "FeCo5", "space_group": "Cmmm", "property": "relaxed structure and formation energy", "method": {"name": "r²SCAN", "program": "dft", "known_error": "On magnetic metals in our tests, it missed measured formation enthalpies by 0.08 eV per atom and volumes by 2% on average. Its competing phases and elements may have used one too. Put on one zero, their energies agreed within 0.13 meV per atom in nine of ten, but about one magnetic run in fifty ended in another state."}, "notes": ["A learned potential took the relaxation's first steps, and DFT finished it. No distortion of lower symmetry was looked for, except any that an order of spins or orbitals brings, so the crystal may be unstable against one.", "The hull is built from a list of measured and predicted phases of these elements, in the same method. Most of those were relaxed by a learned potential and then loosely by DFT, which in a few left the potential's cell as it was.", "In our tests the cohesive energies of 22 transition metals missed by 0.4 eV per atom on average, and a compound carries its elements' errors in proportion.", "The states at the Fermi level are averaged over about 0.1 eV.", "A label such as Co1 counts that element's sites, in the structure's order.", "The formation energy is relative to ferromagnetic bcc Fe and ferromagnetic fcc Co (lower in r²SCAN than its usual form).", "Our list of phases has no other structure of this formula, so none was compared.", "r²SCAN puts the magnetic metals Cr, Fe and Co too low in energy beside many of their compounds, so one that has been made can seem unstable, most of all where that element is among its competing phases. In our tests, the formation energies of CoSb, Co₂P, Zr₂Co, HfCo₂, FeGe, FeSi and Cr₃Si lay about 0.1 to 0.2 eV per atom above measured ones, but those of Pt's alloys with Cr or Fe (CrPt₃, FePt, FePt₃ and Fe₃Pt) lay about as far below.", "r²SCAN can give a metal moments that are too large, or that the real one lacks, and can choose the wrong order."], "values": {"formation_energy_eV_per_atom": -0.014, "energy_above_hull_meV_per_atom": 59, "cohesive_energy_eV_per_atom": 4.73, "band_gap_eV": 0.0, "states_at_fermi_level_per_eV_per_atom": 0.57, "unenhanced_sommerfeld_coefficient_mJ_per_K2_per_mol_of_atoms": 1.35, "density_g_per_cm3": 8.83, "volume_Å3_per_atom": 10.99, "magnetic_order": "ferromagnetic", "kind_of_order_is_decided_in_this_method": true, "net_moment_μB_per_formula_unit": 11.84, "dimensions_of_bonding": 3, "is_polar": false, "nearest_neighbours_Å": {"Co–Co": 2.44, "Fe–Co": 2.48}, "neighbours": {"Fe": "12 Co (4 at 2.48, 4 at 2.52 and 4 at 2.53 Å) [cuboctahedron]", "Co1": "4 Fe at 2.48 Å and 8 Co (4 at 2.52 and 4 at 2.53 Å) [cuboctahedron]", "Co2": "10 Co at 2.44 to 2.53 Å and 2 Fe at 2.53 Å [cuboctahedron]", "Co3": "10 Co at 2.45 to 2.52 Å and 2 Fe at 2.52 Å [cuboctahedron]"}, "shortest_distances_of_other_pairs_Å": {"Fe–Fe": 3.51}, "lowest_mixture_of_other_formulas": [{"formula": "Co", "share_of_atoms": 0.611}, {"formula": "Fe3Co4", "space_group": "I4/mmm", "share_of_atoms": 0.389, "formation_energy_eV_per_atom": -0.189, "structure_is_from": "Alexandria"}], "energy_above_that_mixture_meV_per_atom": 59}, "structure": {"cell": {"a": 3.508, "b": 10.685, "c": 3.518}, "sites": [["Fe", "2a", 0, 0, 0], ["Co", "2c", 0.5, 0, 0.5], ["Co", "4i", 0, 0.3293, 0], ["Co", "4j", 0, 0.1695, 0.5]], "relaxed_in": "r²SCAN", "before_relaxation": {"source": "a calculated one from the Alexandria database", "space_group": "Cmmm", "cell": {"a": 3.52, "b": 10.687, "c": 3.522}, "sites": [["Fe", "2a", 0, 0, 0], ["Co", "2c", 0.5, 0, 0.5], ["Co", "4i", 0, 0.3296, 0], ["Co", "4j", 0, 0.1694, 0.5]]}}, "notes_on_the_results": {"notes": ["The relaxed crystal is itself among the listed phases, one from Alexandria."]}, "run_times": {"relaxation_and_ground_state": ["The learned potential PET-OMat, first guess at the structure, which DFT may not use (6 atoms): 8 s on 4 vCPUs (AMD EPYC).", "r²SCAN single point, 12 runs: from 8 s (6 atoms, 160 k-points, spin-polarised) to 81 s (6 atoms, 1,344 k-points, spin-polarised) on 4 vCPUs, summing to 4.3 min.", "r²SCAN single point, 16 runs (12 atoms, spin-polarised, light settings): from 6 s (336 k-points) to 20 s (378 k-points) on 16 vCPUs, summing to 3.4 min.", "r²SCAN single point, 2 runs (12 atoms, 378 k-points, spin-polarised, light settings): 3 to 4 s each on one H100 GPU.", "r²SCAN relaxation (6 atoms, 576 k-points, spin-polarised, 7 steps): 47 s on 4 vCPUs (Intel Xeon Platinum 8375C).", "r²SCAN relaxation (12 atoms, 324 k-points, spin-polarised, 7 steps): 4 s on one H100 GPU.", "r²SCAN relaxation (12 atoms, 288 k-points, spin-polarised, 7 steps): 21 s on 16 vCPUs (AMD EPYC).", "r²SCAN single point, 4 runs (spin-polarised, light settings): from 11 s (12 atoms, 336 k-points) to 42 s (6 atoms, 672 k-points) on 16 vCPUs, summing to 1.9 min.", "r²SCAN single point, with its SCF unconverged (6 atoms, 672 k-points, spin-polarised, light settings): 1.7 min on 4 vCPUs (AMD EPYC 9R45).", "r²SCAN single point with band energies (6 atoms, 1,344 k-points, bands at 532 k-points, spin-polarised): 43 s on 4 vCPUs (Intel Xeon 6975P-C).", "Together these used 2.0 vCPU-hours and 12 s of an H100."]}}